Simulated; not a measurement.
{"material": "amorphous SiO₂/largely crystalline HfO₂ with an oxide layer of 75% Ga and 25% Al", "family": "dipole layers between amorphous silica and largely crystalline hafnia", "design": {"dopant": "Al", "codopant": "Ga", "share": 75}, "added_cations_1e14_per_cm2": {"Al": 1.81, "Ga": 5.44}, "method": "Learned potentials made this structure. NEP89 quenched the two films, and PET-MAD relaxed them, and then, with every mass set to 25 u, melted the middle of the stack at 5000 K, held it at 3200 K for 4.5 ps, cooled it to 1400 K in 9 ps and then to 100 K, and relaxed it. r²SCAN at 500 eV (PAW, Γ point, dipole correction) then relaxed it for up to 12 steps, towards 0.12 eV/Å. Atoms tagged 0 stayed where the potentials put them, and those tagged 2 moved as one body. The undoped stacks' and crystalline oxides' values were calculated beforehand in the DFT code, with the same PAW files. A threshold shift is the vacuum step of a blank, which is the same stack with a layer of HfO₂, less this stack's.", "check_against_measurements": "This method missed its check: for six elements, differences between mean shifts were 0.32 V off, where 0.25 was allowed and predicting no change gives 0.44. That supports a large change's direction, and not its size. The other quantities are unchecked. Measured with Al alone, in other stacks: +40 mV for each 10¹⁴/cm² (Suarez-Segovia et al., IEEE Electron Device Letters), and +0.12 V for 0.56 nm of its oxide (Zheng et al., IEEE Transactions on Electron Devices, 2022). No measured shift was compared for Ga.", "limits": "There is no silicon channel, gate metal or fixed charge, and the layer was put at the interface by hand. The potentials have no explicit long-range electrostatics. PET-MAD's energies favour large dipoles more than r²SCAN's do, so it probably exaggerates differences between layers. The slab's free faces can set its gap. The melt's height is fixed by an assumed volume for each oxide, which the added thickness mostly repeats.", "note": "This is one small glass. Its step scatters from glass to glass by 0.6 to 1.2 V, depending on the layer, so only the mean of many is a prediction. A state's shares are as the DFT code divides it among the atoms, and another division would give other shares.", "zero_of_the_shifts": "The blank only adds HfO₂ to HfO₂, which should shift nothing, yet its vacuum step lies 0.26 ± 0.05 V from that of the stack with no layer, for an unknown cause. So the zero of these shifts is unsure by about that much, and those from the blank were mostly more negative than the measured ones.", "threshold_shift_of_all_cells_V": {"mean": 0.098, "standard_error": 0.073, "cells": 128, "mean_from_the_stack_with_no_layer": 0.363}, "r2SCAN": {"vacuum_step_hafnia_less_silica_eV": -2.749, "slab_gap_eV": 3.319, "highest_filled_state_shares": {"O": 0.95, "Si": 0.02, "Hf": 0.01, "Al": 0.0, "Ga": 0.02}, "lowest_empty_state_shares": {"O": 0.41, "Si": 0.0, "Hf": 0.58, "Al": 0.0, "Ga": 0.01}, "threshold_shift_V": 1.647, "largest_force_left_eV_per_angstrom": 0.029, "dopants": {"Al": {"effective_coordination_number": 4.31, "oxygen_bond_angstrom": 1.809, "share_of_its_oxygens_on_Si": 0.12, "share_of_its_oxygens_on_Hf": 0.75}, "Ga": {"effective_coordination_number": 4.14, "oxygen_bond_angstrom": 1.875, "share_of_its_oxygens_on_Si": 0.32, "share_of_its_oxygens_on_Hf": 0.73}}, "Si_O_Si_bridges": 44, "oxygens_on_one_Si": 8, "O_O_bonds": 0}, "structure_from_the_learned_potentials": {"cell_angstrom": [10.5, 10.5, 28.0], "elements": "O Si O Si O O Si Si O Si O Si O O O O Si O O O O Si Si O O O Si O O O O O Si O O O O Si O O O O Si O O Si Si Si O O O Si O O Si O O O O O O Si Si O O O O O Si Si Si Si O O O O O Hf O Hf O Hf O O O O Hf O O O Hf O O O Hf Hf O O O O O Hf O O O Hf O O O O O Hf Hf Hf Hf Hf Hf O O Hf O O O O Hf Hf O Hf O O Hf O Hf O O O O Hf Hf Hf O O O O Al O Al Ga O Ga O O Ga O O Ga Ga O O O O Ga O O", "tags": "11000111100000111010100001100110101010001001010000001100100111111111110012121112111122121221121111122122122212211212212221221212222211112212121111111111111111111111", "positions_angstrom": [[3.152, 0.118, 12.433], [7.058, 2.228, 11.02], [5.775, 4.204, 5.339], [0.482, 7.724, 5.982], [7.397, 4.171, 7.349], [2.88, 3.854, 9.844], [5.473, 10.385, 10.603], [4.493, 7.843, 11.551], [6.954, 3.503, 12.024], [7.151, 4.893, 5.902], [1.87, 5.605, 8.218], [2.647, 4.184, 8.228], [4.549, 8.046, 6.24], [10.038, 4.964, 7.214], [6.999, 2.622, 9.445], [7.284, 5.309, 10.297], [6.454, 6.535, 9.623], [0.224, 9.252, 5.438], [7.617, 7.669, 9.486], [6.677, 8.81, 7.353], [5.791, 1.281, 11.344], [1.114, 0.074, 5.891], [10.056, 5.0, 5.583], [2.691, 8.866, 8.144], [0.391, 0.531, 7.259], [1.42, 5.251, 11.558], [2.739, 4.232, 11.478], [0.072, 7.45, 7.558], [1.223, 1.496, 5.11], [10.179, 5.862, 9.714], [9.003, 6.899, 15.0], [8.544, 4.627, 5.078], [2.893, 9.289, 9.68], [0.797, 4.043, 5.102], [2.304, 2.985, 12.4], [3.434, 2.932, 5.394], [6.76, 10.151, 9.617], [5.918, 7.465, 6.871], [4.088, 4.281, 7.493], [10.306, 6.548, 5.1], [3.843, 7.507, 12.962], [8.363, 1.619, 7.444], [0.286, 5.98, 8.239], [10.274, 3.374, 10.667], [2.669, 10.062, 5.944], [7.588, 4.995, 11.88], [9.507, 0.617, 8.066], [7.537, 9.067, 8.699], [5.611, 6.534, 8.164], [2.092, 7.518, 5.93], [8.942, 9.605, 8.171], [4.738, 3.371, 6.296], [8.466, 1.568, 11.452], [10.008, 1.136, 9.474], [7.131, 2.637, 7.834], [1.788, 3.089, 7.356], [9.196, 5.224, 12.08], [5.706, 2.26, 7.067], [6.842, 6.506, 5.934], [6.95, 5.648, 13.28], [4.119, 10.374, 9.713], [9.978, 1.805, 10.916], [3.368, 7.372, 14.498], [5.5, 6.791, 10.888], [4.073, 4.893, 12.136], [3.34, 7.948, 10.448], [5.398, 9.197, 11.705], [1.597, 9.785, 10.519], [1.572, 10.381, 12.063], [10.429, 4.938, 11.03], [1.808, 2.898, 5.718], [3.081, 8.616, 6.578], [0.322, 8.777, 16.349], [1.941, 8.993, 22.918], [2.368, 1.042, 14.928], [5.442, 8.991, 22.914], [6.448, 8.172, 15.539], [7.323, 6.879, 18.82], [5.613, 7.754, 18.061], [3.692, 2.594, 22.48], [6.995, 2.68, 17.326], [3.542, 0.867, 18.768], [1.684, 3.889, 15.431], [7.42, 5.794, 17.066], [3.694, 4.063, 21.089], [7.194, 4.062, 21.098], [5.253, 5.563, 16.957], [1.95, 6.55, 22.862], [9.207, 7.804, 18.6], [0.191, 4.066, 21.101], [7.191, 2.589, 22.484], [5.485, 0.415, 19.369], [1.506, 7.921, 18.906], [8.941, 6.549, 22.869], [3.493, 7.614, 18.889], [0.292, 1.81, 18.779], [1.655, 0.099, 19.284], [0.054, 3.378, 17.385], [1.7, 5.192, 19.294], [1.945, 3.742, 22.91], [7.196, 1.337, 20.898], [5.381, 9.543, 16.576], [3.7, 6.592, 20.903], [0.184, 1.34, 20.903], [8.922, 10.006, 14.686], [5.444, 5.181, 21.386], [0.189, 9.312, 21.104], [7.194, 6.59, 20.907], [3.702, 9.404, 18.019], [3.69, 9.312, 21.097], [8.94, 3.741, 22.918], [8.563, 4.019, 17.663], [2.175, 4.39, 17.459], [3.693, 7.843, 22.49], [0.091, 9.299, 18.284], [0.191, 7.845, 22.497], [8.942, 5.182, 21.393], [2.246, 2.534, 18.484], [5.443, 1.298, 22.85], [7.192, 7.842, 22.494], [3.69, 1.337, 20.898], [9.096, 0.014, 19.262], [7.194, 9.309, 21.099], [5.443, 6.548, 22.863], [0.284, 0.078, 15.016], [0.19, 2.594, 22.488], [7.069, 10.302, 17.256], [5.443, 10.425, 21.381], [0.194, 6.592, 20.912], [8.94, 8.993, 22.922], [1.94, 10.429, 21.386], [5.439, 3.74, 22.91], [7.349, 1.086, 18.701], [0.512, 5.883, 17.099], [3.366, 6.232, 17.514], [8.864, 2.543, 19.021], [1.94, 1.302, 22.854], [8.94, 10.429, 21.387], [5.404, 2.436, 15.884], [1.945, 5.182, 21.388], [4.483, 1.207, 17.117], [8.938, 1.299, 22.861], [10.325, 1.939, 14.675], [4.21, 3.863, 17.01], [7.794, 5.478, 15.026], [5.344, 0.516, 14.946], [10.494, 3.366, 15.549], [5.03, 4.841, 13.717], [8.937, 5.339, 19.216], [0.205, 6.4, 18.918], [0.536, 1.127, 11.891], [5.763, 5.432, 19.088], [2.512, 2.734, 14.16], [4.347, 3.147, 14.328], [0.967, 9.615, 13.363], [3.709, 10.498, 14.16], [8.1, 8.534, 15.035], [3.741, 8.845, 15.166], [4.39, 6.166, 15.032], [8.973, 4.255, 15.584], [1.849, 6.923, 14.69], [0.337, 7.051, 15.677], [0.152, 0.602, 17.222], [6.243, 4.47, 15.358]]}, "structure_after_r2SCAN": {"cell_angstrom": [10.5, 10.5, 28.0], "elements": "O Si O Si O O Si Si O Si O Si O O O O Si O O O O Si Si O O O Si O O O O O Si O O O O Si O O O O Si O O Si Si Si O O O Si O O Si O O O O O O Si Si O O O O O Si Si Si Si O O O O O Hf O Hf O Hf O O O O Hf O O O Hf O O O Hf Hf O O O O O Hf O O O Hf O O O O O Hf Hf Hf Hf Hf Hf O O Hf O O O O Hf Hf O Hf O O Hf O Hf O O O O Hf Hf Hf O O O O Al O Al Ga O Ga O O Ga O O Ga Ga O O O O Ga O O", "tags": "11000111100000111010100001100110101010001001010000001100100111111111110012121112111122121221121111122122122212211212212221221212222211112212121111111111111111111111", "positions_angstrom": [[3.021, 0.02, 12.301], [7.007, 2.22, 11.007], [5.775, 4.204, 5.339], [0.482, 7.724, 5.982], [7.397, 4.171, 7.349], [2.826, 3.802, 9.804], [5.444, 10.389, 10.578], [4.473, 7.839, 11.484], [6.903, 3.506, 11.999], [7.151, 4.893, 5.902], [1.87, 5.605, 8.218], [2.647, 4.184, 8.228], [4.549, 8.046, 6.24], [10.038, 4.964, 7.214], [6.98, 2.618, 9.442], [7.258, 5.282, 10.238], [6.453, 6.534, 9.595], [0.224, 9.252, 5.438], [7.616, 7.668, 9.488], [6.677, 8.81, 7.353], [5.735, 1.285, 11.33], [1.114, 0.074, 5.891], [10.056, 5.0, 5.583], [2.691, 8.866, 8.144], [0.391, 0.531, 7.259], [1.358, 5.234, 11.535], [2.645, 4.191, 11.394], [0.072, 7.45, 7.558], [1.223, 1.496, 5.11], [10.136, 5.845, 9.697], [8.826, 6.875, 14.772], [8.544, 4.627, 5.078], [2.862, 9.311, 9.65], [0.797, 4.043, 5.102], [2.18, 2.909, 12.234], [3.434, 2.932, 5.394], [6.742, 10.145, 9.615], [5.918, 7.465, 6.871], [4.088, 4.281, 7.493], [10.306, 6.548, 5.1], [3.776, 7.452, 12.85], [8.363, 1.619, 7.444], [0.286, 5.98, 8.239], [10.196, 3.361, 10.703], [2.669, 10.062, 5.944], [7.527, 5.0, 11.82], [9.507, 0.617, 8.066], [7.537, 9.067, 8.699], [5.611, 6.534, 8.164], [2.092, 7.518, 5.93], [8.942, 9.605, 8.171], [4.738, 3.371, 6.296], [8.396, 1.539, 11.456], [9.976, 1.149, 9.476], [7.131, 2.637, 7.834], [1.788, 3.089, 7.356], [9.13, 5.234, 12.064], [5.706, 2.26, 7.067], [6.842, 6.506, 5.934], [6.825, 5.695, 13.151], [4.086, 10.396, 9.697], [9.903, 1.79, 10.919], [3.201, 7.278, 14.332], [5.488, 6.788, 10.85], [3.996, 4.84, 12.004], [3.311, 7.968, 10.406], [5.354, 9.198, 11.679], [1.496, 9.76, 10.39], [1.446, 10.28, 11.943], [10.361, 4.933, 11.015], [1.808, 2.898, 5.718], [3.081, 8.616, 6.578], [0.103, 8.713, 16.071], [1.706, 8.897, 22.6], [2.161, 0.937, 14.76], [5.206, 8.895, 22.596], [6.282, 8.092, 15.291], [7.122, 6.822, 18.521], [5.408, 7.696, 17.84], [3.457, 2.498, 22.162], [6.776, 2.61, 17.07], [3.315, 0.769, 18.447], [1.494, 3.825, 15.183], [7.21, 5.734, 16.78], [3.459, 3.967, 20.772], [6.958, 3.966, 20.78], [5.04, 5.406, 16.738], [1.715, 6.454, 22.545], [9.002, 7.714, 18.326], [-0.044, 3.97, 20.784], [6.955, 2.493, 22.167], [5.266, 0.296, 19.054], [1.29, 7.835, 18.624], [8.705, 6.453, 22.552], [3.27, 7.545, 18.611], [0.071, 1.732, 18.471], [1.411, 0.008, 18.965], [-0.164, 3.303, 17.105], [1.45, 5.09, 19.0], [1.71, 3.646, 22.592], [6.96, 1.241, 20.581], [5.208, 9.429, 16.349], [3.464, 6.495, 20.586], [-0.052, 1.244, 20.586], [8.706, 9.97, 14.332], [5.209, 5.084, 21.068], [-0.046, 9.216, 20.787], [6.959, 6.494, 20.59], [3.47, 9.319, 17.742], [3.454, 9.215, 20.78], [8.704, 3.644, 22.6], [8.354, 3.934, 17.382], [1.982, 4.296, 17.177], [3.457, 7.746, 22.173], [-0.13, 9.225, 17.99], [-0.044, 7.749, 22.18], [8.706, 5.085, 21.076], [2.024, 2.437, 18.186], [5.207, 1.201, 22.532], [6.956, 7.746, 22.176], [3.455, 1.24, 20.581], [8.869, -0.077, 18.96], [6.958, 9.213, 20.782], [5.207, 6.451, 22.546], [0.053, 0.03, 14.75], [-0.046, 2.497, 22.17], [6.912, 10.233, 16.959], [5.207, 10.329, 21.063], [-0.042, 6.496, 20.595], [8.704, 8.896, 22.604], [1.704, 10.332, 21.069], [5.203, 3.643, 22.593], [7.133, 1.014, 18.402], [0.312, 5.815, 16.803], [3.176, 6.123, 17.288], [8.653, 2.46, 18.736], [1.704, 1.205, 22.537], [8.704, 10.333, 21.07], [5.251, 2.298, 15.602], [1.709, 5.086, 21.07], [4.292, 1.111, 16.837], [8.702, 1.202, 22.543], [10.136, 1.904, 14.426], [3.996, 3.732, 16.764], [7.607, 5.473, 14.837], [5.184, 0.385, 14.706], [10.292, 3.342, 15.272], [4.9, 4.755, 13.564], [8.711, 5.253, 18.919], [-0.007, 6.322, 18.602], [0.43, 1.046, 11.886], [5.572, 5.321, 18.81], [2.33, 2.614, 13.978], [4.159, 3.038, 14.131], [0.848, 9.454, 13.208], [3.514, 10.38, 14.02], [7.908, 8.497, 14.729], [3.54, 8.738, 15.04], [4.199, 6.062, 14.872], [8.774, 4.218, 15.326], [1.68, 6.83, 14.452], [0.146, 6.993, 15.386], [-0.107, 0.531, 16.926], [6.065, 4.362, 15.11]]}, "run_times": ["melt and quench of 2 cells with the learned potential PET-MAD, 64 runs (164 atoms): 2,758 to 4,999 s each on 4 vCPUs (AMD EPYC, Intel Xeon).", "r²SCAN relaxation, 128 runs (164 atoms): 114 to 558 s each on 16 vCPUs (AMD EPYC, Intel Xeon).", "HSE06 single point, 4 runs (164 atoms): 427 to 525 s each on 16 vCPUs (AMD EPYC)."]}